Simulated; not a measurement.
{"formula": "Bi12SnO20", "space_group": "I23", "property": "point defect", "of": {"defect": "Sm on Bi's site"}, "method": {"name": "r²SCAN supercell at one k-point, searched from several starting structures in PBEsol, corrected for its size, and set against HSE06's band edges, with the 4f electrons of Sm held in the core, as many as Sm³⁺ has", "program": "VASP 6.6.1, with our DFT code for the band edges and the permittivity, and pydefect 0.10.1 for the correction", "known_error": "This sort of defect wasn't checked systematically, but donors' levels deeper than 0.1 eV were 0.4 eV from measured ones on average, and anion vacancies' 0.6 eV; any level at which the 4f shell of Sm gains or loses an electron is missing, and so is any charge that needs one; formation energies were 0.5 eV off for Schottky and Frenkel pairs, nearly all in halides, and a like calculation of neutral oxygen vacancies was 0.8 eV off."}, "notes": ["The band edges are HSE06's, by our DFT code, 3.5 eV apart. Aligned by the mean electrostatic potential, HSE06's valence-band top lies 0.50 eV below r²SCAN's, and its conduction-band bottom 0.20 eV above r²SCAN's, whose gap is 2.82 eV with the supercell's settings. These values leave out spin–orbit coupling, which narrows the ground state's gap by 0.28 eV. Unless it is said below, a deep level stays put while those edges move, so its depth changes by that edge's shift.", "An electron that might trap itself beside it wasn't sought. Only the nearest neighbours are listed, so longer bonds may be left out.", "The remaining notes are on the crystal's structure and ground state.", "With spin–orbit coupling a gap in r²SCAN is usually too narrow, so it needn't be nearer the real one than the gap without."], "caution": "Some of these results are doubtful; see the notes after them.", "values": {"stable_charges": null, "transition_levels": null, "formation_energy_with_fermi_level_at_valence_band_top_eV": null, "formation_energy_with_fermi_level_in_mid_gap_eV": null}, "structure": {"cell": {"a": 10.26}, "sites": [["Bi", "24f", 0.0153, 0.1767, 0.3198], ["Sn", "2a", 0, 0, 0], ["O", "8c", 0.1888, 0.1888, 0.1888], ["O", "8c", 0.3894, 0.3894, 0.3894], ["O", "24f", 0.0119, 0.3661, 0.7455]], "relaxed_in": "r²SCAN", "starting_structure": "a calculated one from the Materials Cloud three-dimensional crystals database, as copied in the data set Massive Atomic Diversity"}, "ground_state": {"method": "r²SCAN", "program": "our DFT code", "energy_above_hull_meV_per_atom": 16, "magnetic_order": "none"}, "notes_on_the_results": {"notes": ["Charges from +4 to −2 were calculated, in a supercell of 66 atoms whose images lie 10.3 Å apart. There, at one mean-value k-point, away from Γ, VASP relaxed 22 defect structures with PBEsol, and then, with r²SCAN, the best at each charge that the defect held. A relaxation stops, often at its first step in the second functional, once it is predicted to gain under 4 meV more in the first or 8 meV in the second, and that gain is counted. One that runs out of steps may have up to 50 meV left. The size correction (after Kumagai and Oba) uses a static permittivity of 39.", "The defect's levels aren't settled, since at a charge of +4 the whole cell rearranged. Started from the same rearrangement, the perfect supercell gains nothing that matters in PBEsol, so the rearrangement is the defect's own, and reaches too far for this cell.", "The study goes on without counting those runs of the defect, so none of the numbers below is settled. As the Fermi level rises through the gap, the defect's charge goes from +3 to 0. (+3/0) isn't settled: at a charge of +1, its electron might trap itself in so polar a crystal, and no distortion that would trap it was calculated. The charge of 0 may not be stable at all, since the state at a charge of +1 may lie lower.", "At a charge of 0, it has 6 O at 2.17 to 2.62 Å, where Bi had 5 O at 2.07 to 2.60 Å, and lies 0.3 Å off the site. At a charge of +3, with one unpaired electron and 71% of the atoms' spin on two O, it has 7 O at 2.33 to 2.56 Å, where Bi had 3 O at 2.07 to 2.23 Å, and lies 0.8 Å off the site, and one O atom has moved 1.0 Å off its site.", "Formation energy, not settled: 0.97 eV with the Fermi level in mid-gap (−0.56 eV at the valence-band top and 0.97 eV at the conduction-band bottom), under the conditions of growth that favour the defect most, with chemical potentials, counted from the elements at 0 K, of −8.11 eV for Sm and −1.56 eV for Bi, in equilibrium with solid Bi₂O₃ from the Materials Project and solid Sm₂Sn₂O₇ from the Materials Project. Where the energy is below zero, the defect would form until it had moved the Fermi level. These energies put the crystal 16 meV per atom above its competing phases of other formulas, which is within the functional's error, so it is taken as level with them, which narrows the chemical potentials' range or fixes them.", "At a charge of +3 the defect can capture an electron from the conduction-band bottom, which frees 2.94 eV. Its luminescence isn't settled, since its levels aren't, so these numbers are only for information. The atoms then move, by 6.7 amu^½ Å in mass-weighted distance, and give 0.90 eV to phonons, so the emission peaks at 2.04 eV. Of that relaxation, 0.24 eV is the correction for the cell's size, mostly for the ions' polarisation beyond it. The motion and its forces are only those within the cell. By the forces that set off that motion, the phonons' mean energy is 64 meV, and so the Huang–Rhys factor is 14. That makes the band 0.57 eV wide at half its height in the cold, and 0.61 eV at 300 K. The two states' parabolas cross 1.2 eV up, which is the classical barrier to capture without light. Any error in HSE06's gap passes into these energies. This capture is at the level (+3/+2), 0.58 eV above the valence-band top and 2.94 eV below the conduction-band bottom. That isn't among the levels above, since the state at a charge of +2 misses being stable by 0.06 eV where it comes nearest. In that state, it has 7 O at 2.30 to 2.70 Å, where Bi had 3 O at 2.07 to 2.23 Å, and lies 0.7 Å off the site, and one O atom has moved 1.0 Å off its site.", "At a charge of +4 at least one starting structure didn't settle, or rearranged the whole cell, and is left out. The 4f electrons of Sm are held in the core, so any band edge, level or trapping that they would bring is left out.", "These further numbers aren't settled. Another state at a charge of +4 isn't counted, since the whole cell rearranged. If it is counted, then by r²SCAN's own states, at +4, +3, +2 and 0, (+4/0) lies 0.61 eV above the valence-band top. At a charge of +1 the search for a trapped hole found one that is bound by 0.38 eV, but only 24% of it lies on its leading atom. The distortion that traps the hole costs 0.73 eV, so that its light would peak at 2.41 eV. With a calculated band mass of 0.86 free-electron masses, a hydrogen-like model would bind the electron at a charge of +1 by roughly 0.03 eV.", "The remaining notes are on the crystal's structure and ground state.", "The ground state's band edges weren't searched for again with spin–orbit coupling, so its gap with that may be too wide.", "Without spin–orbit coupling, a wide gap in r²SCAN of an oxide of Bi is typically within about 10% of the measured edge of absorption."]}, "run_times": {"this_property": ["Our DFT code, r²SCAN single point (33 atoms, 5×5×5 k-mesh): 16 s on 16 vCPUs (AMD EPYC).", "Our DFT code, HSE06 single point with band energies (33 atoms, 3×3×3 k-mesh, bands at 1 k-point): 96 s on 16 vCPUs (AMD EPYC).", "Our DFT code, r²SCAN single point with band energies (33 atoms, 32 k-points, bands at 4 k-points): 24 s on 4 vCPUs (AMD EPYC).", "Our DFT code, r²SCAN DFPT Γ-point phonons, permittivity and Born charges with their ground state (33 atoms, 3×3×3 k-mesh, further k-points of its own for the field's response): 2.4 min on 16 vCPUs (AMD EPYC).", "pydefect, finite-size charge corrections, 34 runs: 2 to 5 s each on 4 vCPUs, summing to 92 s.", "Its runs, timed or not, include those on the perfect crystal, and any on an element, but not those behind its hull of competing phases."]}}